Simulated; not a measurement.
{"formula": "K2SbB3O8", "space_group": "P2_1/c", "property": "effective masses", "method": {"name": "r²SCAN without spin–orbit coupling or phonons, as the bare bands' conductivity masses, averaged over each edge's carriers at 300 K", "program": "The DFT code and BoltzTraP2 26.3.1", "known_error": "We have no test on bands as narrow as its holes', whose masses depend strongly on the functional, and whose real carriers often hop as small polarons, while in our tests the electrons' masses of 12 semiconductors were 8% off HSE06's."}, "notes": ["A carrier's mass is the harmonic mean over directions.", "The distance to the next band is the least at one k-point, among the states within 0.1 eV of the edge.", "A density-of-states mass gives the effective density of states at 300 K, and can lie under the conductivity mass where a band isn't parabolic.", "Values are capped at 50 mₑ. A heavier mass is only rough, and the interpolation's noise can make it far too light.", "Coordinates of k are in the reciprocal axes of the conventional cell.", "The remaining notes are on the crystal's structure and ground state.", "The gap in r²SCAN is typically 20 to 30% too narrow, by our tests."], "structure": {"cell": {"a": 5.909, "b": 11.09, "c": 10.973, "beta": 103.23}, "sites": [["K", "4e", 0.2015, 0.1006, 0.4073], ["K", "4e", 0.2512, 0.1039, 0.0165], ["Sb", "4e", 0.3684, 0.6758, 0.7161], ["B", "4e", 0.1005, 0.1585, 0.7068], ["B", "4e", 0.2404, 0.7356, 0.4424], ["B", "4e", 0.3257, 0.5354, 0.1966], ["O", "4e", 0.0114, 0.7418, 0.8948], ["O", "4e", 0.05, 0.6278, 0.7088], ["O", "4e", 0.1571, 0.0466, 0.646], ["O", "4e", 0.2687, 0.6542, 0.1732], ["O", "4e", 0.303, 0.6459, 0.532], ["O", "4e", 0.3111, 0.2157, 0.7818], ["O", "4e", 0.4176, 0.7085, 0.9002], ["O", "4e", 0.4567, 0.5, 0.7394]], "relaxed_in": "r²SCAN", "starting_structure": "a measured one from the Crystallography Open Database"}, "values": {"electron_mass_mₑ": 0.74, "electron_masses_by_direction_mₑ": {"at 17° from a": 0.63, "along b": 0.77, "at 17° from the normal to the ab plane": 0.86}, "electron_density_of_states_mass_mₑ": 0.72, "effective_density_of_conduction_states_at_300_K_per_cm3": 1.5e+19, "conduction_bottom_at": "Γ", "distance_to_the_next_conduction_band_eV": 0.32, "hole_mass_mₑ": 31, "hole_masses_by_direction_mₑ": {"at 4° from the normal to the bc plane": 23, "along b": 29, "at 4° from c": "over 50"}, "hole_density_of_states_mass_mₑ": 17, "effective_density_of_valence_states_at_300_K_per_cm3": 1.8e+21, "valence_top_at": "near k = (0.32, 0.01, −0.02)", "distance_to_the_next_valence_band_eV": 0.0}, "ground_state": {"method": "r²SCAN", "program": "dft", "energy_above_hull_meV_per_atom": 0, "magnetic_order": "none"}, "notes_on_the_results": {"notes": ["Holes, whose edge lies at a point near k = (0.32, 0.01, −0.02): 23.2 mₑ at 4° from the normal to the bc plane, 28.9 along b and 50 at 4° from c, with a harmonic mean of 30.8. Their density-of-states mass, with all bands and valleys, is 17.1 mₑ. At the edge's own wavevector, the next band lies 0.05 eV lower. Among the states within 0.1 eV of the edge, that vertical distance falls to zero."]}, "run_times": {"this_property": ["r²SCAN single point with band energies, 7 runs (56 atoms, 16 k-points): from 11 s (bands at 5 k-points) to 3.6 min (bands at 320 k-points) on 16 vCPUs (Intel Xeon), summing to 9.2 min.", "BoltzTraP2, band interpolation and Boltzmann transport (56 atoms, 14 bands, 363 irreducible k-points): 8 s on 4 vCPUs (AMD EPYC).", "Together these used 2.5 vCPU-hours."]}}